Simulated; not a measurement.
{"subject": "A step of wet etching: the Si–O bond of SiF₃–OSO₂OH, attacked in water by H₃PO₄, with 3 further water molecules", "context": "The cluster is a free molecule that stands for one site of SiO₂ in sulfuric acid, with no lattice to hold it. The etchant is met in hot phosphoric acid. Clusters and etchants are crossed systematically, so this needn't be a workable etch, and one step's rate isn't a film's etch rate.", "cluster_smiles": "O=S(=O)(O)[O:2][Si:1](F)(F)F", "etchant_smiles": "[OH:3]P(O)(O)=O", "numbered_atoms": "1 is the centre, 2 leaves it, and 3 or an atom like it attacks. Protons on N, O, S and halogens are free to move, so the names are of the starting forms.", "total_charge": 0, "method": {"search": "A learned potential (OrbMol-v2), with a correction for the solvent that we fitted to DFT, searched at random for the complexes, intermediates and saddles, with protons passing directly or by way of the other molecules. It kept only paths on which the named etchant breaks the named bond, though a water may bind the centre too, and which leave the cluster's other bonds whole. So an attack by another of the molecules, on another bond or on a capping group may be faster. Most of that search ran on a quicker network that we taught to copy the potential, which then refined the lowest. All structures are closed shells, so no path by way of radicals, or of the solid's own electrons and holes, was searched.", "structures_and_vibrations": "B3LYP-D4 in PySCF, in a C-PCM continuum of water with SMD's radii (but at least 2 Å for metals), then converged the lowest candidates, followed each saddle downhill to both its ends by relaxations in short steps, and gave the vibrations, by differences of its forces. Its basis is def2-SVP on H to F, and def2-TZVP on heavier atoms without the main groups' f functions, with diffuse functions on N, chalcogens and halogens. Every structure, vibration and energy here is from DFT or beyond. ", "energies": "Final energies are single points by PySCF, in the def2-TZVPD basis with density fitting, in SMD's continuum of water at 25 °C, with SMD18's radii for Br and I and at least 2 Å for each metal. Elements past Kr have def2's scalar-relativistic core potentials, and there is no other relativity, no spin–orbit coupling and no counterpoise correction. The second continuum is C-PCM, with 1.2 times the van der Waals radii (1.32 Å for H, and at least 2.4 Å for metals) and no surface tensions. The values in a vacuum are on the same structures. There most ions with two or more negative charges don't bind their last electrons, which only the basis holds in. CCSD(T) is a composite estimate of its basis limit in a vacuum, with ωB97M-V's solvation energy added: Hartree–Fock in quadruple zeta, MP2's correlation extrapolated from triple and quadruple zeta (both by PySCF), and Psi4's DLPNO-CCSD(T) less its local MP2 in triple zeta, with its normal cut-offs, but for a tight one on pairs and looser ones on triples. The bases are jun-cc-pV(n+d)Z for H, B to F and Al to Cl, cc-pwCVnZ for the d block, and aug-cc-pwCVnZ less its highest diffuse shell for the heavier p block, with core potentials from Cu on. The d block's outer cores and the heavier p block's d shells are correlated, and other cores are frozen. On 14 small reactions of ours, the local approximation was 0.014 eV (0.6% of their mean size) from canonical CCSD(T) on average, and at most 0.04 eV (3%), and bound every complex a little too weakly.", "charges_and_bond_orders": "Charges, Wiberg's bond orders (both in intrinsic atomic orbitals) and frontier levels are ωB97M-V's in SMD. Atoms are numbered by their lines in that point's own structure, and angles are in degrees.", "free_energies": "A free energy adds to each method's energy the zero-point and thermal terms of a rigid rotor and harmonic oscillator, with Grimme's free-rotor entropy for soft modes, at 1 mol/L. Each state is the lowest arrangement that was found for it, with no symmetry number or entropy of conformers, so values are for one bond. Changes of conformer and of hydrogen bonds, the moves of protons away from an intermediate's centre or within the reactants' and products' complexes, and a metal's uptake of water are all taken to be fast.", "barriers_and_rates": "The barrier is the largest rise in free energy along the path, from the separate reactants, their complex, or any intermediate that is reached before that rise's top. B3LYP-D4, with estimated thermal terms, judges which minima off the path are so reached. But where such a minimum seemed deep enough to raise the barrier, and its way in lay within about 30 kJ/mol of that top, ωB97M-V at 25 °C settles it for all methods. Every method's barrier is along the path that is lowest by ωB97M-V, which needn't be its own lowest. Rates are Eyring's, with no tunnelling or recrossing. The continuum is that of pure water at 25 °C at every temperature, which is a rough stand-in for a hot or concentrated bath, and its own entropy is counted in the energy. Bringing molecules together costs a gas's entropy here, so a barrier from the separate reactants probably grows too fast with temperature, by roughly 15 kJ/mol in 100 K, and these rates give no reliable activation energy."}, "known_errors": "These calculations missed their check against measurements, in every method. On 31 measured rates of molecules in water, ωB97M-V's barriers are 13 kJ/mol (17%) off on average, which is over a hundredfold in rate. It orders 49 of 53 clearly different pairs of molecules' rates rightly, but its differences are about as far off as the measured ones are large. Against 19 etch rates of Si, Ge and their compounds, each taken as one site's barrier, it's 27 kJ/mol (30%) off, and orders only 16 of 21 clear pairs rightly, so it doesn't predict selectivities. Its 22 activation energies are 30 kJ/mol (51%) too low on average. No molecule tested an oxidation, fluoride's attack on Si, or any bond of Si or Ge but Si–O, and nothing tested HfO₂, ZrO₂, a low-k film or any III–V compound but AlN. For Si–O bonds, ωB97M-V's barriers are 13 kJ/mol (19%) too high on average for four methylsiloxanes with H₃O⁺ and OH⁻, but 30 (30%) too low against six etch rates of silica. In our own tests, three new searches in place of the one, with an earlier and less thorough way of following them up, moved 102 barriers by 4 kJ/mol (6%) on average, 13 of them by over 10, and by at most 26. Converging and vibrating the structures again in a triple-zeta basis on every atom moved 21 smaller cases' barriers by 1.2 kJ/mol (1.4%) on average, and by at most 4. The forces leave out the grid's response. Adding it, on a finer grid, moved 34 structures' free energies by 0.3 kJ/mol on average (0.4% of a typical barrier), and by at most 3.", "separate_reactants": {"about": "The zero of every level is the cluster alone at 1 mol/L, and the etchant together with its waters at 1 mol/L, each in the continuum.", "cluster": {"centre": "Si6", "centre's_charge": 2.18, "centre's_neighbours": [{"atoms": "Si6–O5", "group": "O(S), which leaves", "length_ang": 1.633, "bond_order": 0.69, "charge": -0.94, "hydrogen_bonds_accepted": 0}, {"atoms": "Si6–F7", "group": "F", "length_ang": 1.571, "bond_order": 0.69, "charge": -0.55, "hydrogen_bonds_accepted": 0, "angle_from_the_leaving_atom": 111}, {"atoms": "Si6–F8", "group": "F", "length_ang": 1.572, "bond_order": 0.69, "charge": -0.55, "hydrogen_bonds_accepted": 0, "angle_from_the_leaving_atom": 111}, {"atoms": "Si6–F9", "group": "F", "length_ang": 1.569, "bond_order": 0.69, "charge": -0.55, "hydrogen_bonds_accepted": 0, "angle_from_the_leaving_atom": 107}], "highest_filled_eV": -12.368, "lowest_empty_eV": 0.474}, "etchant_with_its_waters": {"molecules": "H₃PO₄ + 3 H₂O", "highest_filled_eV": -11.023, "imaginary_modes_counted_as_real_per_cm": ["14i"]}}, "mechanism": "associative: the centre takes a new group, and the bond breaks afterwards", "lowest_path_found": [{"point": "the reactants' complex", "molecules": "SiSO₄F₃⁻ + H₃PO₄ + H₃O⁺ + 2 H₂O", "free_energy_at_25_C_kJ_per_mol": {"ωB97M-V": -39.1, "PBE0-D3(BJ)": -47.9, "r²SCAN-D4": -49.2, "LC-ωPBE-D3(BJ)": -42.1, "ωB97M-V in C-PCM": -31.5}, "energy_without_thermal_terms_by_ωB97M-V_kJ_per_mol": -105.3, "centre": "Si6", "centre's_charge": 2.13, "centre's_neighbours": [{"atoms": "Si6–O5", "group": "O(S), which leaves", "length_ang": 1.61, "bond_order": 0.75, "charge": -0.96, "hydrogen_bonds_accepted": 0}, {"atoms": "Si6–F7", "group": "F", "length_ang": 1.582, "bond_order": 0.67, "charge": -0.56, "hydrogen_bonds_accepted": 0, "angle_from_the_leaving_atom": 111}, {"atoms": "Si6–F8", "group": "F", "length_ang": 1.577, "bond_order": 0.67, "charge": -0.56, "hydrogen_bonds_accepted": 0, "angle_from_the_leaving_atom": 113}, {"atoms": "Si6–F9", "group": "F", "length_ang": 1.574, "bond_order": 0.67, "charge": -0.56, "hydrogen_bonds_accepted": 0, "angle_from_the_leaving_atom": 109}]}, {"point": "saddle 1", "what": "Between the two ends of its descents, Si6–O14 forms.", "unstable_mode_per_cm": "156i", "that_mode_mostly_changes": ["Si6–O14"], "free_energy_at_25_C_kJ_per_mol": {"ωB97M-V": -31.0, "PBE0-D3(BJ)": -34.7, "r²SCAN-D4": -36.2, "LC-ωPBE-D3(BJ)": -32.4, "ωB97M-V in C-PCM": -20.4}, "energy_without_thermal_terms_by_ωB97M-V_kJ_per_mol": -102.3, "centre": "Si6", "centre's_charge": 2.08, "centre's_neighbours": [{"atoms": "Si6–O5", "group": "O(S), which leaves", "length_ang": 1.635, "bond_order": 0.7, "charge": -0.95, "hydrogen_bonds_accepted": 0}, {"atoms": "Si6–F7", "group": "F", "length_ang": 1.59, "bond_order": 0.65, "charge": -0.56, "hydrogen_bonds_accepted": 0, "angle_from_the_leaving_atom": 120}, {"atoms": "Si6–F8", "group": "F", "length_ang": 1.615, "bond_order": 0.61, "charge": -0.59, "hydrogen_bonds_accepted": 0, "angle_from_the_leaving_atom": 101}, {"atoms": "Si6–F9", "group": "F", "length_ang": 1.586, "bond_order": 0.66, "charge": -0.56, "hydrogen_bonds_accepted": 0, "angle_from_the_leaving_atom": 114}, {"atoms": "Si6–O14", "group": "O(P)", "length_ang": 2.285, "bond_order": 0.22, "charge": -0.98, "hydrogen_bonds_accepted": 1, "angle_from_the_leaving_atom": 82}]}, {"point": "intermediate 1", "what": "an adduct", "molecules": "SiH₃PSO₈F₃⁻ + H₃O⁺ + 2 H₂O", "free_energy_at_25_C_kJ_per_mol": {"ωB97M-V": -57.1, "PBE0-D3(BJ)": -61.5, "r²SCAN-D4": -61.5, "LC-ωPBE-D3(BJ)": -61.5, "ωB97M-V in C-PCM": -46.7}, "energy_without_thermal_terms_by_ωB97M-V_kJ_per_mol": -130.8, "centre": "Si6", "centre's_charge": 2.05, "centre's_neighbours": [{"atoms": "Si6–O5", "group": "O(S), which leaves", "length_ang": 1.845, "bond_order": 0.45, "charge": -0.94, "hydrogen_bonds_accepted": 0}, {"atoms": "Si6–F7", "group": "F", "length_ang": 1.616, "bond_order": 0.62, "charge": -0.59, "hydrogen_bonds_accepted": 0, "angle_from_the_leaving_atom": 88}, {"atoms": "Si6–F8", "group": "F", "length_ang": 1.654, "bond_order": 0.56, "charge": -0.62, "hydrogen_bonds_accepted": 0, "angle_from_the_leaving_atom": 178}, {"atoms": "Si6–F9", "group": "F", "length_ang": 1.617, "bond_order": 0.62, "charge": -0.59, "hydrogen_bonds_accepted": 0, "angle_from_the_leaving_atom": 89}, {"atoms": "Si6–O14", "group": "O(P)", "length_ang": 1.662, "bond_order": 0.63, "charge": -0.97, "hydrogen_bonds_accepted": 0, "angle_from_the_leaving_atom": 87}]}, {"point": "saddle 2", "what": "Between the two ends of its descents, Si6–O15 forms.", "unstable_mode_per_cm": "45i", "that_mode_mostly_changes": ["Si6–O15"], "free_energy_at_25_C_kJ_per_mol": {"ωB97M-V": -39.2, "PBE0-D3(BJ)": -42.2, "r²SCAN-D4": -45.3, "LC-ωPBE-D3(BJ)": -45.7, "ωB97M-V in C-PCM": -21.6}, "energy_without_thermal_terms_by_ωB97M-V_kJ_per_mol": -110.8, "centre": "Si6", "centre's_charge": 2.02, "centre's_neighbours": [{"atoms": "Si6–O5", "group": "O(S), which leaves", "length_ang": 1.806, "bond_order": 0.5, "charge": -0.95, "hydrogen_bonds_accepted": 0}, {"atoms": "Si6–F7", "group": "F", "length_ang": 1.659, "bond_order": 0.56, "charge": -0.62, "hydrogen_bonds_accepted": 0, "angle_from_the_leaving_atom": 171}, {"atoms": "Si6–F8", "group": "F", "length_ang": 1.628, "bond_order": 0.6, "charge": -0.59, "hydrogen_bonds_accepted": 0, "angle_from_the_leaving_atom": 89}, {"atoms": "Si6–F9", "group": "F", "length_ang": 1.627, "bond_order": 0.6, "charge": -0.6, "hydrogen_bonds_accepted": 0, "angle_from_the_leaving_atom": 85}, {"atoms": "Si6–O14", "group": "O(P)", "length_ang": 1.677, "bond_order": 0.61, "charge": -0.97, "hydrogen_bonds_accepted": 0, "angle_from_the_leaving_atom": 95}, {"atoms": "Si6–O15", "group": "OH₂", "length_ang": 3.091, "bond_order": 0.04, "charge": -0.68, "hydrogen_bonds_accepted": 1, "angle_from_the_leaving_atom": 89}]}, {"point": "intermediate 2", "what": "an adduct", "molecules": "SiH₅PSO₉F₃⁻ + H₃O⁺ + H₂O", "free_energy_at_25_C_kJ_per_mol": {"ωB97M-V": -70.1, "PBE0-D3(BJ)": -65.4, "r²SCAN-D4": -72.0, "LC-ωPBE-D3(BJ)": -73.9, "ωB97M-V in C-PCM": -53.3}, "energy_without_thermal_terms_by_ωB97M-V_kJ_per_mol": -155.2, "centre": "Si6", "centre's_charge": 1.95, "centre's_neighbours": [{"atoms": "Si6–O5", "group": "O(S), which leaves", "length_ang": 1.818, "bond_order": 0.48, "charge": -0.96, "hydrogen_bonds_accepted": 0}, {"atoms": "Si6–F7", "group": "F", "length_ang": 1.654, "bond_order": 0.55, "charge": -0.63, "hydrogen_bonds_accepted": 0, "angle_from_the_leaving_atom": 176}, {"atoms": "Si6–F8", "group": "F", "length_ang": 1.69, "bond_order": 0.5, "charge": -0.6, "hydrogen_bonds_accepted": 1, "angle_from_the_leaving_atom": 86}, {"atoms": "Si6–F9", "group": "F", "length_ang": 1.66, "bond_order": 0.54, "charge": -0.63, "hydrogen_bonds_accepted": 0, "angle_from_the_leaving_atom": 91}, {"atoms": "Si6–O13", "group": "O(P)", "length_ang": 1.776, "bond_order": 0.5, "charge": -0.94, "hydrogen_bonds_accepted": 0, "angle_from_the_leaving_atom": 89}, {"atoms": "Si6–O16", "group": "OH₂", "length_ang": 1.894, "bond_order": 0.4, "charge": -0.67, "hydrogen_bonds_accepted": 0, "angle_from_the_leaving_atom": 88}]}, {"point": "saddle 3", "what": "Between the two ends of its descents, Si6–O5 breaks and H27 moves from O17 to O5.", "unstable_mode_per_cm": "418i", "that_mode_mostly_changes": ["O5–H27", "O17–H27"], "free_energy_at_25_C_kJ_per_mol": {"ωB97M-V": -32.9, "PBE0-D3(BJ)": -28.8, "r²SCAN-D4": -39.4, "LC-ωPBE-D3(BJ)": -37.6, "ωB97M-V in C-PCM": -14.0}, "energy_without_thermal_terms_by_ωB97M-V_kJ_per_mol": -102.4, "centre": "Si6", "centre's_charge": 1.97, "centre's_neighbours": [{"atoms": "Si6–O5", "group": "O(S), which leaves", "length_ang": 1.935, "bond_order": 0.39, "charge": -0.86, "hydrogen_bonds_accepted": 1}, {"atoms": "Si6–F7", "group": "F", "length_ang": 1.655, "bond_order": 0.55, "charge": -0.63, "hydrogen_bonds_accepted": 0, "angle_from_the_leaving_atom": 177}, {"atoms": "Si6–F8", "group": "F", "length_ang": 1.662, "bond_order": 0.53, "charge": -0.63, "hydrogen_bonds_accepted": 0, "angle_from_the_leaving_atom": 83}, {"atoms": "Si6–F9", "group": "F", "length_ang": 1.646, "bond_order": 0.55, "charge": -0.62, "hydrogen_bonds_accepted": 0, "angle_from_the_leaving_atom": 89}, {"atoms": "Si6–O13", "group": "O(P)", "length_ang": 1.786, "bond_order": 0.49, "charge": -0.94, "hydrogen_bonds_accepted": 0, "angle_from_the_leaving_atom": 88}, {"atoms": "Si6–O16", "group": "OH₂", "length_ang": 1.831, "bond_order": 0.45, "charge": -0.7, "hydrogen_bonds_accepted": 0, "angle_from_the_leaving_atom": 89}], "other_changing_bonds": [{"atoms": "O5–H27", "length_ang": 1.263, "bond_order": 0.36}, {"atoms": "O17–H27", "length_ang": 1.163, "bond_order": 0.46}]}, {"point": "the products' complex", "molecules": "SiHPO₄F₃⁻ + HSO₄⁻ + 2 H₃O⁺ + H₂O", "free_energy_at_25_C_kJ_per_mol": {"ωB97M-V": -43.0, "PBE0-D3(BJ)": -53.1, "r²SCAN-D4": -53.8, "LC-ωPBE-D3(BJ)": -47.3, "ωB97M-V in C-PCM": -22.4}, "energy_without_thermal_terms_by_ωB97M-V_kJ_per_mol": -121.0, "centre": "Si6", "centre's_charge": 2.14, "centre's_neighbours": [{"atoms": "Si6–O5", "group": "O(S), which leaves", "length_ang": 3.083, "bond_order": 0.04, "charge": -0.98, "hydrogen_bonds_accepted": 1}, {"atoms": "Si6–F7", "group": "F", "length_ang": 1.579, "bond_order": 0.67, "charge": -0.56, "hydrogen_bonds_accepted": 0}, {"atoms": "Si6–F8", "group": "F", "length_ang": 1.578, "bond_order": 0.67, "charge": -0.56, "hydrogen_bonds_accepted": 0}, {"atoms": "Si6–F9", "group": "F", "length_ang": 1.585, "bond_order": 0.66, "charge": -0.57, "hydrogen_bonds_accepted": 0}, {"atoms": "Si6–O14", "group": "O(P)", "length_ang": 1.593, "bond_order": 0.75, "charge": -0.98, "hydrogen_bonds_accepted": 0}]}], "barrier": {"at_25_C_kJ_per_mol": {"ωB97M-V": 37.3, "PBE0-D3(BJ)": 36.5, "r²SCAN-D4": 32.6, "LC-ωPBE-D3(BJ)": 36.3, "ωB97M-V in C-PCM": 39.4}, "range_over_the_methods_kJ_per_mol": 6.8, "that_range_as_percent_of_ωB97M-V's_barrier": 18, "by_ωB97M-V_it_runs": "from intermediate 2 to saddle 3", "its_parts_by_ωB97M-V_kJ_per_mol": {"energy_in_a_vacuum": 48.8, "the_continuum": 4.0, "zero_point_energy": -12.8, "thermal_enthalpy": 2.0, "minus_T_times_entropy": -4.7}, "the_same_rise_by_the_structures'_B3LYP-D4_kJ_per_mol": 33.6}, "rates": [{"celsius": 25, "barrier_by_ωB97M-V_kJ_per_mol": 37.3, "log10_of_the_rate_per_second_with_1_mol_per_L_of_etchant": {"ωB97M-V": 6.3, "PBE0-D3(BJ)": 6.4, "r²SCAN-D4": 7.1, "LC-ωPBE-D3(BJ)": 6.4, "ωB97M-V in C-PCM": 5.9}}, {"celsius": 80, "barrier_by_ωB97M-V_kJ_per_mol": 36.5, "log10_of_the_rate_per_second_with_1_mol_per_L_of_etchant": {"ωB97M-V": 7.5, "PBE0-D3(BJ)": 7.6, "r²SCAN-D4": 8.2, "LC-ωPBE-D3(BJ)": 7.6, "ωB97M-V in C-PCM": 7.2}}, {"celsius": 160, "barrier_by_ωB97M-V_kJ_per_mol": 35.5, "log10_of_the_rate_per_second_with_1_mol_per_L_of_etchant": {"ωB97M-V": 8.7, "PBE0-D3(BJ)": 8.8, "r²SCAN-D4": 9.2, "LC-ωPBE-D3(BJ)": 8.8, "ωB97M-V in C-PCM": 8.4}}], "another_path": {"mechanism": "associative: the centre takes a new group, and the bond breaks afterwards", "points": ["the reactants' complex", "saddle 1", "intermediate 1", {"point": "saddle 4", "what": "Between the two ends of its descents, Si6–O5 breaks.", "unstable_mode_per_cm": "136i", "that_mode_mostly_changes": ["O5–Si6"], "free_energy_at_25_C_kJ_per_mol": {"ωB97M-V": -29.5, "PBE0-D3(BJ)": -37.1, "r²SCAN-D4": -39.8, "LC-ωPBE-D3(BJ)": -33.3, "ωB97M-V in C-PCM": -7.1}, "energy_without_thermal_terms_by_ωB97M-V_kJ_per_mol": -108.1, "centre": "Si6", "centre's_charge": 2.08, "centre's_neighbours": [{"atoms": "Si6–O5", "group": "O(S), which leaves", "length_ang": 2.184, "bond_order": 0.26, "charge": -0.95, "hydrogen_bonds_accepted": 1}, {"atoms": "Si6–F7", "group": "F", "length_ang": 1.595, "bond_order": 0.64, "charge": -0.57, "hydrogen_bonds_accepted": 0, "angle_from_the_leaving_atom": 79}, {"atoms": "Si6–F8", "group": "F", "length_ang": 1.593, "bond_order": 0.65, "charge": -0.57, "hydrogen_bonds_accepted": 0, "angle_from_the_leaving_atom": 83}, {"atoms": "Si6–F9", "group": "F", "length_ang": 1.624, "bond_order": 0.6, "charge": -0.6, "hydrogen_bonds_accepted": 0, "angle_from_the_leaving_atom": 175}, {"atoms": "Si6–O14", "group": "O(P)", "length_ang": 1.623, "bond_order": 0.7, "charge": -0.98, "hydrogen_bonds_accepted": 0, "angle_from_the_leaving_atom": 86}]}, "the products' complex"], "barrier_at_25_C_kJ_per_mol": {"ωB97M-V": 40.7, "PBE0-D3(BJ)": 28.3, "r²SCAN-D4": 32.2, "LC-ωPBE-D3(BJ)": 40.6, "ωB97M-V in C-PCM": 46.2}}, "net_reaction": {"about": "That bond's reaction with the neutral reagent, between separate molecules in the continuum with no explicit water, each at 1 mol/L but for water, which is pure. Against eight measured equilibria, ωB97M-V's net reactions are 28 kJ/mol (109%) too favourable for the four in which HF replaces a borate's OH, and 6 (47%) off on average for the rest.", "smiles": "O=P(O)(O)O + O=S(=O)(O)O[Si](F)(F)F >> O=P(O)(O)O[Si](F)(F)F + O=S(=O)(O)O", "free_energy_at_25_C_kJ_per_mol": {"ωB97M-V": -25.2, "PBE0-D3(BJ)": -25.8, "r²SCAN-D4": -24.3, "LC-ωPBE-D3(BJ)": -26.2, "CCSD(T)": -25.6, "ωB97M-V in C-PCM": -22.9}, "energy_without_thermal_terms_by_ωB97M-V_kJ_per_mol": -25.2}, "other_saddles_or_held_points": {"about": "These are the structures' own B3LYP-D4 energies, with no thermal terms, above the reactants' complex. None is on the paths above.", "list": [{"between": ["intermediate 2", "an adduct"], "is_a_saddle": true, "energy_kJ_per_mol": 7.0, "changing_bonds_ang": ["O–H 1.18", "O–H 1.24"]}, {"between": ["the products' complex", "an adduct"], "is_a_saddle": true, "energy_kJ_per_mol": 14.1, "changing_bonds_ang": ["O–Si 2.75", "O–H 1.38", "O–H 1.09"]}]}, "starts_in_the_search": 10090, "series": ["SiF₃ bound to a glass's dopant through O, in which what changes is the group that leaves", "SiF₃–OSO₂OH with each etchant"], "structures_ang": {"the separate cluster": ["O 1.394 1.017 0.937", "S 0.072 1.256 0.472", "O -0.309 2.484 -0.131", "O -0.877 0.892 1.655", "O -0.289 0.121 -0.589", "Si 0.321 -1.366 -0.879", "F 1.748 -1.266 -1.529", "F 0.421 -2.199 0.450", "F -0.664 -2.067 -1.879", "H -1.816 1.128 1.492"], "the reactants' complex": ["O -3.038 2.194 -1.562", "S -2.483 1.190 -0.693", "O -2.844 -0.179 -1.017", "O -2.563 1.504 0.726", "O -0.863 1.180 -0.996", "Si 0.253 2.335 -1.125", "F -0.094 3.332 -2.303", "F 0.388 3.218 0.175", "F 1.638 1.671 -1.472", "O -0.236 -1.441 1.845", "P 0.336 -0.126 2.261", "O 1.195 -0.227 3.583", "O -0.741 0.962 2.604", "O 1.294 0.520 1.228", "O 2.719 -0.985 -0.207", "O 0.862 -1.699 -2.125", "O -1.073 -2.082 -0.443", "H 2.125 -1.296 -0.931", "H -0.711 -1.820 0.494", "H 0.767 -0.678 4.332", "H -1.441 1.124 1.913", "H 1.062 -2.457 -2.698", "H 2.997 -1.787 0.263", "H 0.674 -0.959 -2.727", "H -0.324 -1.953 -1.120", "H 1.889 -0.122 0.664", "H -1.787 -1.420 -0.671"], "saddle 1": ["O -1.119 -0.577 -3.987", "S -0.464 -0.351 -2.724", "O -0.006 1.027 -2.537", "O 0.536 -1.350 -2.378", "O -1.595 -0.562 -1.589", "Si -2.694 0.415 -0.875", "F -2.490 1.992 -0.888", "F -3.915 0.335 -1.929", "F -3.408 -0.235 0.383", "O 1.036 1.105 2.105", "P 0.051 1.560 0.988", "O -0.592 2.891 1.528", "O 0.937 1.879 -0.258", "O -1.054 0.595 0.706", "O -0.761 -2.016 1.420", "O 1.301 -2.183 0.006", "O 2.920 -0.501 1.234", "H 1.967 -1.547 0.414", "H 1.781 0.488 1.814", "H 0.025 3.616 1.737", "H 0.590 1.576 -1.153", "H -0.948 -1.053 1.309", "H -0.585 -2.147 2.365", "H 1.034 -1.827 -0.893", "H 0.444 -2.158 0.620", "H 3.457 -0.940 1.917", "H 3.553 -0.031 0.665"], "intermediate 1": ["O -2.513 -0.602 -0.560", "S -2.293 0.488 0.528", "O -1.981 1.746 -0.131", "O -3.458 0.474 1.362", "O -1.036 0.056 1.256", "Si -0.704 -0.869 2.818", "F -1.245 0.418 3.633", "F -0.364 -1.688 4.214", "F -1.748 -2.002 2.327", "O 3.140 -1.333 1.652", "P 1.809 -0.693 1.101", "O 1.961 0.734 0.712", "O 1.350 -1.643 -0.044", "O 0.887 -0.929 2.339", "O -0.354 -0.968 -1.900", "O 0.618 1.253 -3.138", "O 0.561 2.249 -0.734", "H 0.060 1.714 -3.787", "H 3.911 -1.267 1.060", "H 0.637 1.923 -1.692", "H 0.697 -1.316 -0.746", "H -1.677 -0.738 -1.146", "H -0.438 -1.711 -2.520", "H -0.037 -0.193 -2.432", "H 1.490 1.159 -3.558", "H -0.397 2.122 -0.476", "H 1.126 1.613 -0.140"], "saddle 2": ["O 0.833 -0.579 2.207", "S 0.655 -1.323 0.955", "O -0.240 -2.470 1.138", "O 1.939 -1.724 0.361", "O 0.038 -0.377 -0.096", "Si -1.232 0.908 -0.072", "F -2.530 1.934 -0.197", "F -1.982 0.102 1.127", "F -1.121 0.835 -1.693", "O 1.864 1.804 1.924", "P 1.292 2.468 0.629", "O 1.364 4.016 0.879", "O 2.049 2.168 -0.618", "O -0.215 2.087 0.551", "O -3.222 -1.135 -1.261", "O 3.146 -0.009 -1.153", "O -1.953 -3.195 -0.625", "H 2.700 -0.709 -0.556", "H 1.520 0.875 2.117", "H 0.932 4.343 1.689", "H -1.492 -3.556 -1.404", "H -4.147 -1.178 -0.967", "H -3.261 -0.986 -2.220", "H 4.091 0.026 -0.917", "H 2.713 0.925 -0.932", "H -2.495 -2.339 -0.924", "H -1.246 -2.913 0.058"], "intermediate 2": ["O 1.610 -1.163 1.947", "S 0.140 -1.094 1.901", "O -0.375 -0.073 2.828", "O -0.497 -2.394 2.104", "O -0.243 -0.584 0.498", "Si -0.406 -1.428 -1.104", "F -0.669 -2.151 -2.568", "F -1.660 -0.337 -1.405", "F 0.739 -2.548 -0.667", "O 2.923 0.929 -2.356", "P 1.919 0.555 -1.220", "O 2.764 -0.144 -0.130", "O 0.805 -0.316 -1.777", "O 1.399 1.922 -0.726", "O -1.168 2.165 -0.517", "O -1.672 -2.587 -0.302", "O -1.403 2.115 2.031", "H -2.602 -2.301 -0.344", "H 3.448 0.197 -2.730", "H 2.317 -0.541 0.696", "H -1.507 1.318 -0.891", "H -0.972 1.231 2.344", "H -1.609 2.887 -0.995", "H 0.392 2.072 -0.681", "H -1.452 -2.749 0.654", "H -1.337 2.168 1.004", "H -0.886 2.852 2.406"], "saddle 3": ["O 0.028 1.524 2.550", "S 0.781 1.400 1.319", "O 2.211 1.242 1.497", "O 0.463 2.448 0.334", "O 0.212 0.030 0.683", "Si 0.494 -0.831 -1.027", "F 0.665 -1.611 -2.476", "F -0.605 -1.932 -0.440", "F 1.637 0.304 -1.367", "O -2.818 1.314 -2.757", "P -2.082 0.954 -1.434", "O -3.121 0.125 -0.612", "O -0.807 0.193 -1.699", "O -1.819 2.315 -0.765", "O 3.887 -0.755 0.668", "O 1.809 -1.848 -0.259", "O -1.778 -0.784 1.798", "H 1.524 -2.537 0.364", "H -3.136 0.574 -3.306", "H -2.835 -0.206 0.269", "H 4.509 -0.475 -0.023", "H -1.928 -0.356 2.662", "H 3.453 0.068 0.987", "H -0.897 2.434 -0.319", "H 2.692 -1.423 0.087", "H -1.756 -1.748 1.945", "H -0.785 -0.417 1.318"], "the products' complex": ["O 0.912 0.471 2.616", "S 1.141 1.527 1.615", "O 1.648 2.756 2.174", "O 2.311 1.007 0.675", "O -0.035 1.702 0.750", "Si 0.293 2.287 -2.259", "F -1.210 2.474 -1.814", "F 1.214 3.288 -1.460", "F 0.366 2.749 -3.774", "O 1.308 -1.089 -0.601", "P 0.467 -0.749 -1.805", "O -1.015 -0.908 -1.717", "O 0.950 -1.537 -3.088", "O 0.814 0.786 -2.153", "O -2.076 0.141 0.319", "O 0.482 -1.913 1.684", "O -2.129 -1.979 1.889", "H 0.743 -1.735 0.713", "H 0.663 -1.026 2.147", "H -1.324 0.745 0.618", "H 1.916 -1.611 -3.192", "H -1.713 -0.304 -0.546", "H -2.630 -2.721 1.509", "H 2.017 0.192 0.162", "H -2.169 -0.604 0.989", "H -2.427 -1.901 2.811", "H -0.518 -2.046 1.735"], "saddle 4": ["O 0.083 0.588 2.607", "S 0.836 1.419 1.679", "O 1.398 2.610 2.259", "O 2.066 0.592 1.152", "O -0.005 1.687 0.462", "Si 0.556 2.484 -1.492", "F -0.982 2.902 -1.418", "F 1.621 3.306 -0.640", "F 0.880 3.179 -2.923", "O 1.201 -1.141 -0.555", "P 0.512 -0.576 -1.784", "O -0.975 -0.721 -1.864", "O 1.104 -1.217 -3.103", "O 0.932 0.954 -1.880", "O -2.287 0.197 0.053", "O 0.108 -2.910 0.841", "O -1.623 -1.418 1.989", "H 0.579 -2.209 0.219", "H -0.644 -2.406 1.329", "H -1.651 0.911 0.321", "H 2.074 -1.286 -3.138", "H -1.808 -0.234 -0.781", "H -2.198 -1.754 2.695", "H 1.771 -0.143 0.510", "H -2.220 -0.488 0.795", "H -1.031 -0.732 2.386", "H -0.300 -3.594 0.278"]}, "run_times": ["search by a learned potential (OrbMol-v2) plus a model of solvation (27 atoms): 976 s on 32 vCPUs (AMD EPYC).", "convergence of saddles, with the descents to their ends, by B3LYP-D4 in C-PCM water, in PySCF, 6 runs (27 atoms): 736 to 1,613 s each on 16 vCPUs (AMD EPYC, Intel Xeon).", "relaxation of the lowest candidates by B3LYP-D4 in C-PCM water, in PySCF, 4 runs (27 atoms): 526 to 637 s each on 16 vCPUs (AMD EPYC).", "vibrations by B3LYP-D4 in C-PCM water, in PySCF, 8 runs (27 atoms): 779 to 1,016 s each on 32 vCPUs (AMD EPYC, Intel Xeon).", "def2-TZVPD single points in PySCF, in four functionals in SMD water, and in ωB97M-V also in C-PCM and a vacuum, 10 runs (27 atoms): 823 to 1,282 s each on 8 vCPUs (AMD EPYC, Intel Xeon).", "search by a learned potential (OrbMol-v2) plus a model of solvation, 3 runs (7 to 10 atoms): 141 to 242 s each on 4 vCPUs (AMD EPYC).", "relaxation of the lowest candidates by B3LYP-D4 in C-PCM water, in PySCF, 5 runs (7 to 17 atoms): 51 to 437 s each on 4 vCPUs (AMD EPYC, Intel Xeon).", "vibrations by B3LYP-D4 in C-PCM water, in PySCF, 3 runs (7 to 10 atoms): 79 to 216 s each on 4 vCPUs (AMD EPYC).", "search by a learned potential (OrbMol-v2) plus a model of solvation, 2 runs (11 to 17 atoms): 78 to 428 s each on 16 vCPUs (Intel Xeon).", "vibrations by B3LYP-D4 in C-PCM water, in PySCF, 2 runs (11 to 17 atoms): 85 to 212 s each on 16 vCPUs (AMD EPYC).", "def2-TZVPD single points in PySCF, in four functionals in SMD water, and in ωB97M-V also in C-PCM and a vacuum, 5 runs (7 to 17 atoms): 83 to 200 s each on 4 vCPUs (AMD EPYC)."]}